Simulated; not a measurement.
{"formula": "ZnNiScO4", "space_group": "C2/c", "property": "lattice thermal conductivity", "of": {"temperature_K": 600}, "method": {"name": "the phonons' Boltzmann equation with three-phonon, four-phonon and isotope scattering but none by spins, and wave-like tunnelling between branches, on forces from r²SCAN+U", "program": "The DFT code, phono3py 4.13 and FourPhonon 1.3, with our own scripts for the force constants", "known_error": "In our test of r²SCAN near 300 K on 44 crystals that are bonded in three dimensions, it lay typically 13% above single crystals' measured values and 50% above polycrystals', and one in ten was off by a factor of 2. None of those was a metal or a magnet, or held hydrogen."}, "notes": ["The crystal is taken as perfectly ordered, and any mixing of its elements on one kind of site, as in a solid solution, would usually lower the conductivity, and greatly if their masses differ widely.", "The conductivity is a mean over directions, for the perfect lattice as it is at 0 K, whether or not that survives to this temperature.", "The force constants were fitted to the forces in 50 randomly displaced supercells, with Born charges found by perturbation theory with PBEsol+U, on the crystal as relaxed in that, with a U of 6.2 eV on Ni.", "The forces are those of the antiferromagnetic state that was calculated, at 0 K. Heat that the spins carry is left out, and so is their scattering of phonons. That scattering would lower the lattice's part, above all where the spins are disordered. In our test at 300 K, MnF₂, MnO and MnTe, and NiO and Fe₂O₃ with a U, came out at 0.7 to 1.4 times their measured conductivities, but Cr₂O₃ at 3.4 times.", "The strongest bonds set the cubic forces' share, which says little of a loosely held atom.", "The carriers' medians are weighted by the heat that each mode carries, and that of the free path needn't be the product of the other two. These medians follow whichever modes still carry the heat, so more scattering can raise them.", "Branches are counted from the lowest at each wavevector.", "The phonons' mesh has 630 wavevectors, and a listed mode's share of the heat is that of all its equivalent wavevectors together. The modes nearest Γ also stand for the longer waves that the mesh misses, so their shares, and those of the lowest frequencies, depend on the mesh.", "Tunnelling between branches is in the conductivity, and is left out of the shares of the heat and of the medians.", "An element's sites are numbered in the order in which the structure lists them.", "The heat capacity and the diffusivity too are the vibrations' alone.", "Wavevectors q are in the reciprocal axes of the conventional cell.", "The remaining notes are on the crystal's structure and ground state.", "In our tests on oxides, the gap in r²SCAN with a U missed measured ones by 0.5 eV on average, and was about as often too wide as too narrow.", "r²SCAN+U can choose the wrong magnetic order, or give one to a crystal that really has none.", "With a U, an order of the d orbitals can distort a crystal far more than it really does."], "caution": "The crystal's structure or ground state is in some doubt; see the notes after the results.", "values": {"conductivity_W_per_m_K": 7.2, "conductivity_by_axis_W_per_m_K": {"a": 7.6, "b": 7.6, "c": 6.2}, "principal_conductivities_W_per_m_K": [6.0, 7.6, 7.9], "isotopically_pure_conductivity_W_per_m_K": 7.2, "conductivity_in_100_nm_grains_W_per_m_K": 4.6, "conductivity_by_axis_within_one_100_nm_grain_W_per_m_K": {"a": 5.2, "b": 4.6, "c": 4.0}, "frequency_below_which_heat_is_carried_in_100_nm_grains_cm-1": {"50%": 88, "90%": 243}, "percent_of_heat_by_the_lowest_three_branches_in_100_nm_grains": 74, "lattice_thermal_diffusivity_mm2_per_s": 2.0, "isochoric_heat_capacity_MJ_per_m3_K": 3.55, "heat_carriers": {"median_free_path_nm": 48, "median_speed_km_per_s": 3.6, "median_lifetime_ps": 12, "percent_of_heat_capacity_that_carries_half_the_heat": 0.43}, "frequency_below_which_heat_is_carried_cm-1": {"50%": 67, "90%": 200}, "percent_of_heat_by_frequency_cm-1": {"0 to 50": 37, "50 to 100": 39, "100 to 150": 10, "150 to 200": 4, "200 to 250": 4, "250 to 300": 2, "over 300": 4}, "percent_of_heat_by_branch": {"1": 30, "2": 37, "3": 17, "4": 1, "5": 1, "6": 1, "7 to 42": 14}, "modes_that_carry_the_most_heat": [{"branch": 1, "at": "q = (0, 1/7, 0)", "equivalent_wavevectors": 2, "frequency_cm-1": 23, "speed_km_per_s": 3.9, "lifetime_ps": 170, "percent_of_heat": 4.1}, {"branch": 2, "at": "q = (0, 1/7, 0)", "equivalent_wavevectors": 2, "frequency_cm-1": 24, "speed_km_per_s": 4.2, "lifetime_ps": 120, "percent_of_heat": 3.6}, {"branch": 1, "at": "q = (0, 0, 1/9)", "equivalent_wavevectors": 2, "frequency_cm-1": 33, "speed_km_per_s": 3.8, "lifetime_ps": 78, "percent_of_heat": 3.2}, {"branch": 2, "at": "q = (1/5, 0, −1/9)", "equivalent_wavevectors": 2, "frequency_cm-1": 33, "speed_km_per_s": 4.0, "lifetime_ps": 65, "percent_of_heat": 2.8}, {"branch": 2, "at": "q = (0, 1/7, 1/9)", "equivalent_wavevectors": 4, "frequency_cm-1": 42, "speed_km_per_s": 4.0, "lifetime_ps": 38, "percent_of_heat": 2.7}, {"branch": 3, "at": "q = (0, 1/7, 0)", "equivalent_wavevectors": 2, "frequency_cm-1": 39, "speed_km_per_s": 6.6, "lifetime_ps": 34, "percent_of_heat": 2.5}, {"branch": 3, "at": "q = (1/5, 1/7, −1/9)", "equivalent_wavevectors": 4, "frequency_cm-1": 71, "speed_km_per_s": 6.8, "lifetime_ps": 13, "percent_of_heat": 2.5}, {"branch": 2, "at": "q = (1/5, 1/7, −1/9)", "equivalent_wavevectors": 4, "frequency_cm-1": 39, "speed_km_per_s": 4.0, "lifetime_ps": 31, "percent_of_heat": 2.1}], "heat_capacity_weighted_anharmonic_linewidth_percent_of_frequency": 3.5, "cubic_forces_at_classical_thermal_displacements_percent_of_harmonic": 24, "four_phonon_percent_of_heat_carrying_phonons_scattering": 9, "tunnelling_percent_of_conductivity": 9}, "structure": {"cell": {"a": 8.385, "b": 8.226, "c": 6.03, "beta": 133.01}, "sites": [["Zn", "4e", 0, 0.3657, 0.25], ["Ni", "4a", 0, 0, 0], ["Sc", "4c", 0.25, 0.25, 0], ["O", "8f", 0.0088, 0.2316, 0.5258], ["O", "8f", 0.2268, 0.0018, 0.4919]], "relaxed_in": "r²SCAN+U (U = 2.4 eV on Ni)", "starting_structure": "a calculated one from the Alexandria database"}, "ground_state": {"method": "r²SCAN+U", "program": "dft", "energy_above_hull_meV_per_atom": 55, "magnetic_order": "antiferromagnetic", "kind_of_order_is_decided_in_this_method": false}, "notes_on_the_results": {"notes": ["The direction of the lowest principal value lies 19° from c.", "The conductivity would be 9% higher without four-phonon scattering, and unchanged in the relaxation-time approximation.", "Our own correction for the longest sound waves, which phono3py's mesh samples poorly, gives 14% of the conductivity.", "The grains' walls are taken to scatter every phonon. The conductivity in grains includes 0.63 W/(m K) of tunnelling, which was calculated again with the walls' scattering added to the modes' widths. The values by axis within one grain include tunnelling.", "Tunnelling isn't calculated again for the mean values without four-phonon scattering and with one isotope of each element, but is held at 0.62 W/(m K).", "By the fitted force constants, the lowest optical mode at Γ is 130 cm⁻¹, with 42% of its kinetic energy on Sc, 25% on Zn, 20% on Ni and 13% on O (11% on O2); and the lowest mode of the waves that double the cell, at q = (1/2, 1/2, 1/2), is 86 cm⁻¹, with 34% of its kinetic energy on Sc, 28% on Zn, 24% on O (12% on O2 and 12% on O1) and 14% on Ni. A mode can be low because its atoms are heavy, so these shares needn't show which atom is held most loosely.", "A separate calculation of its harmonic spectrum, by frozen waves, found no imaginary mode at its own wavevectors.", "The remaining notes are on the crystal's structure and ground state.", "The crystal's relaxation began in space group Imma with 14 atoms in the primitive cell, and didn't keep that symmetry.", "The magnetic order is undecided, since the lowest states are too close to rank with confidence.", "The gap depends on the order: in r²SCAN+U and on the same k-points, another state, with a net moment of 1.0 μB per formula unit, has a gap that is 0.20 eV narrower."]}, "run_times": {"this_property": ["Drawing of randomly displaced supercells: 3 s on 4 vCPUs (AMD EPYC).", "r²SCAN+U single point, 54 runs (spin-polarised): from 43 s (84 atoms, 2×2×2 k-mesh) to 3.9 min (140 atoms, 12 k-points) on 16 vCPUs (AMD EPYC), summing to 85 min.", "PBEsol+U single point, 5 runs (spin-polarised): from 15 s (28 atoms, 32 k-points) to 36 s (28 atoms, 147 k-points) on 16 vCPUs (AMD EPYC), summing to 1.9 min.", "PBEsol+U search for the lowest filling of the orbitals (28 atoms, 8 k-points, spin-polarised, light settings): 46 s on 4 vCPUs (AMD EPYC).", "PBEsol+U relaxation (28 atoms, 72 k-points, spin-polarised, 7 steps): 82 s on 16 vCPUs (AMD EPYC).", "PBEsol+U single point with band energies, 3 runs (14 atoms, 245 k-points, spin-polarised): from 16 s (bands at 39 k-points) to 23 s (bands at 423 k-points) on 16 vCPUs (AMD EPYC), summing to 56 s.", "PBEsol+U DFPT permittivity and Born charges with their ground state (14 atoms, 245 k-points, 8×8×8 k-mesh for the density and further k-points of its own for the field's response, spin-polarised): 10 min on 16 vCPUs (AMD EPYC).", "phono3py and FourPhonon, phonon Boltzmann transport with three-phonon scattering and randomly sampled four-phonon processes, after a fit of force constants to given forces (14 atoms, 630 three-phonon q-points): 6.3 min on 16 vCPUs (AMD EPYC).", "Together these used 28 vCPU-hours."]}}